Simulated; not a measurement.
{"formula": "CeY2In3Te6", "space_group": "C2/m", "property": "band gap", "method": {"name": "HSE06, without phonons or spin–orbit coupling", "program": "dft", "known_error": "We have no test on such magnets, and in our tests on 44 magnetic insulators of 3d metals HSE06 missed the measured gap by 0.7 eV on average."}, "notes": ["The least direct gap is taken within one spin.", "Spin–orbit coupling, which is left out, may narrow or close this gap.", "In our tests on 257 tellurides, it took 0.2 eV off the gap in the median, and up to 0.6.", "HSE06 with spin–orbit coupling isn't set up here for magnets.", "Coordinates of k are in the reciprocal axes of the conventional cell.", "The remaining notes are on the crystal's structure and ground state.", "r²SCAN leaves the 4f electron of trivalent Ce at the Fermi level, which can make an insulator a metal. A partly filled 4f shell has several states in r²SCAN, and a calculation can end in one that is up to 0.1 eV per atom above the lowest.", "r²SCAN+rVV10 can choose the wrong magnetic order, or give one to a crystal that really has none."], "caution": "The crystal's structure or ground state is in some doubt; see the notes after the results.", "structure": {"cell": {"a": 7.684, "b": 13.299, "c": 8.408, "beta": 107.71}, "sites": [["Ce", "2a", 0, 0, 0], ["Y", "4g", 0, 0.333, 0], ["In", "2d", 0, 0.5, 0.5], ["In", "4h", 0, 0.1646, 0.5], ["Te", "4i", 0.2687, 0, 0.7782], ["Te", "8j", 0.2463, 0.1712, 0.225]], "relaxed_in": "r²SCAN+rVV10", "starting_structure": "a calculated one from the Alexandria database"}, "values": {"band_gap_eV": 0.33, "gap_type": "between opposite spins", "valence_top_at": "zone-boundary point k = (0, 0, 0.5)", "conduction_bottom_at": "zone-boundary point k = (0.5, 0.5, −0.5)", "least_direct_gap_eV": 1.12, "least_direct_gap_at": "zone-boundary point k = (0, 0, 0.5)", "band_gap_with_spin_orbit_eV": null}, "ground_state": {"method": "r²SCAN+rVV10", "program": "dft", "energy_above_hull_meV_per_atom": 33, "band_gap_eV": 0.14, "magnetic_order": "ferromagnetic", "kind_of_order_is_decided_in_this_method": false}, "notes_on_the_results": {"notes": ["The valence top is in the minority spin, and the conduction bottom in the other.", "The remaining notes are on the crystal's structure and ground state.", "The magnetic order is undecided, since the runs disagree on how the lowest states rank.", "The magnetic order is in doubt, since the runs that ranked the orders may have filled the orbitals differently."]}, "run_times": {"this_property": ["HSE06 single point with band energies, 2 runs (12 atoms, 3×3×3 k-mesh, bands at 7 k-points, spin-polarised): 7.2 to 9.7 min each on 16 vCPUs (Intel Xeon).", "PBEsol+U single point, 2 runs (12 atoms, 8 k-points, spin-polarised): 20 s to 7.7 min each on 4 vCPUs (Intel Xeon).", "PBEsol+U search for the lowest filling of the orbitals (12 atoms, 8 k-points, spin-polarised, light settings): 70 s on 4 vCPUs (Intel Xeon).", "Together these used 5.1 vCPU-hours."]}}